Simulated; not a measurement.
{"formula": "PbFeIn2O6", "space_group": "R3", "property": "Bader charges", "method": {"name": "r²SCAN+U (U = 2.5 eV on Fe), with Bader's analysis of the density", "program": "our DFT code", "known_error": "In our tests on over 100 crystals, our DFT code's and VASP's mean charges of an element differed by 0.01 e in the median, and by about 0.3 e at most, in perchlorates, where our DFT code's match a calculation with all the electrons."}, "notes": ["A Bader charge is not an oxidation state: in a salt it's usually smaller, and in an alloy it also counts how the atoms share the space.", "Our own script averages the atoms' charges, and gives any maximum of the density on a bond between two like atoms of a non-metal or metalloid to those atoms.", "Electrons between the atoms, as in an electride, count as an atom's unless the density has a maximum there.", "The values leave out spin–orbit coupling.", "The remaining notes are on the crystal's structure and ground state.", "r²SCAN+U can choose the wrong magnetic order, or give one to a crystal that really has none."], "caution": "The crystal's structure or ground state is in some doubt; see the notes after the results.", "structure": {"cell": {"a": 5.507, "c": 14.641}, "sites": [["Pb", "3a", 0, 0, 0], ["Fe", "3a", 0, 0, 0.4856], ["In", "3a", 0, 0, 0.2726], ["In", "3a", 0, 0, 0.7827], ["O", "9b", 0.0232, 0.2893, 0.3862], ["O", "9b", 0.0242, 0.6833, 0.5446]], "relaxed_in": "r²SCAN+U (U = 2.5 eV on Fe)", "starting_structure": "a calculated one from the Alexandria database"}, "values": {"mean_charges_e": {"Pb": 1.68, "Fe": 1.9, "In": 1.95, "O": -1.25}, "mean_basin_volumes_Å3": {"Pb": 17.1, "Fe": 8.2, "In": 12.0, "O": 13.1}}, "ground_state": {"method": "r²SCAN+U", "program": "our DFT code", "energy_above_hull_meV_per_atom": 104, "magnetic_order": "ferromagnetic"}, "notes_on_the_results": {"notes": ["The remaining notes are on the crystal's structure and ground state.", "The crystal comes out as a metal with its U, which suits insulators: a U favours moments, and an order of charges or orbitals that would open a gap can be missed."]}, "run_times": {"this_property": ["Our DFT code, r²SCAN+U single point with Bader charges (10 atoms, 9×9×9 k-mesh, spin-polarised): 74 s on 16 vCPUs (Intel Xeon)."]}}